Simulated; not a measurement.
{"formula": "GdMnTeO6", "space_group": "C2/c", "property": "band gap", "method": {"name": "HSE06, without phonons or spin–orbit coupling, but for the values that name the coupling", "program": "dft", "known_error": "In our tests on 44 magnetic insulators of 3d metals, HSE06 missed the measured gap, mostly an edge of absorption, by 0.7 eV on average, and was usually too wide."}, "notes": ["The least direct gap is taken within one spin.", "Excitations within a partly filled d shell can absorb light far below this gap.", "That is with the moments along c, and is only an estimate, since a magnet's band edges may be other states in the two methods.", "Coordinates of k are in the reciprocal axes of the conventional cell.", "The remaining notes are on the crystal's structure and ground state.", "r²SCAN+U can choose the wrong magnetic order, or give one to a crystal that really has none.", "With a U, an order of the d orbitals can distort a crystal far more than it really does."], "caution": "The crystal's structure or ground state is in some doubt; see the notes after the results.", "structure": {"cell": {"a": 5.3, "b": 8.764, "c": 9.883, "beta": 91.49}, "sites": [["Gd", "4a", 0, 0, 0], ["Mn", "4e", 0, 0.3291, 0.25], ["Te", "4e", 0, 0.6659, 0.25], ["O", "8f", 0.1331, 0.4972, 0.3578], ["O", "8f", 0.1583, 0.1904, 0.8665], ["O", "8f", 0.1903, 0.1745, 0.3525]], "relaxed_in": "r²SCAN+U (U = 1.7 eV on Mn)", "starting_structure": "a calculated one from the Open Quantum Materials Database"}, "values": {"band_gap_eV": 2.85, "gap_type": "indirect", "valence_top_at": "Γ", "conduction_bottom_at": "zone-boundary point k = (0, 1, 0)", "least_direct_gap_eV": 2.94, "least_direct_gap_at": "zone-boundary point k = (0, 1, 0)", "band_gap_with_spin_orbit_eV": 2.85, "sizes_of_the_largest_moments_within_atomic_spheres_μB": {"Gd": 6.88, "Mn": 3.35}}, "ground_state": {"method": "r²SCAN+U", "program": "dft", "energy_above_hull_meV_per_atom": 0, "band_gap_eV": 1.28, "band_gap_with_spin_orbit_eV": 1.28, "magnetic_order": "ferromagnetic", "kind_of_order_is_decided_in_this_method": false}, "notes_on_the_results": {"notes": ["Both edges belong to the majority spin.", "Spin–orbit coupling doesn't change the gap in r²SCAN+U on this structure, and so is taken not to change HSE06's.", "The remaining notes are on the crystal's structure and ground state.", "The crystal's relaxation began in space group P-31c with 18 atoms in the primitive cell, and didn't keep that symmetry.", "The magnetic order is undecided, since the lowest states are too close to rank with confidence.", "The gap depends on the order: in r²SCAN+U and on the same k-points, another state, with opposed spins and no net moment, has a gap that is 0.16 eV wider."]}, "run_times": {"this_property": ["HSE06 single point with band energies (18 atoms, 32 k-points, bands at 3 k-points, spin-polarised): 86 s on 16 vCPUs (Intel Xeon Platinum 8259CL)."]}}